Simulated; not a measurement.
{"formula": "Sc3RhCu2", "space_group": "P-3m1", "property": "electric field gradients and quadrupole couplings", "method": {"name": "r²SCAN", "program": "dft", "known_error": "In our tests on 74 crystals, 83 quadrupole couplings of various elements lay typically 10% from the measured ones, and within 25% four times in five, though small ones can be far off."}, "caution": "Some of these results are doubtful; see the notes after them.", "values": {"sites": null}, "structure": {"cell": {"a": 4.565, "c": 11.193}, "sites": [["Sc", "2c", 0, 0, 0.2483], ["Sc", "2d", "1/3", "2/3", 0.0835], ["Sc", "2d", "1/3", "2/3", 0.5852], ["Rh", "2d", "1/3", "2/3", 0.834], ["Cu", "1a", 0, 0, 0], ["Cu", "1b", 0, 0, 0.5], ["Cu", "2d", "1/3", "2/3", 0.3341]], "relaxed_in": "r²SCAN", "starting_structure": "a calculated one from the Alexandria database"}, "ground_state": {"method": "r²SCAN", "program": "dft", "energy_above_hull_meV_per_atom": 6, "magnetic_order": "none"}, "notes_on_the_results": {"notes": ["The gradients are for atoms at rest. Vzz is the tensor's principal value of largest size, in 10²¹ V/m², and η its asymmetry. C_Q is the size of eQVzz/h, for ⁶³Cu, which has spin 3/2 and Q = −220 mb (Stone, IAEA, INDC(NDS)-0833, 2021). A site's number counts its element's sites in the structure's order. None is given as a value, since a gradient at Cu didn't settle.", "The gradient at Cu1 didn't settle, since its Vzz of about +0.04 changes by 0.05 on a coarser mesh of k-points.", "At Cu2, Vzz = −0.113 along c (towards a neighbouring Sc) and η = 0, so ⁶³Cu has C_Q = 0.599 MHz and its NQR line at 0.300 MHz. A coarser mesh of k-points changes it by 14%.", "At Cu3, Vzz = −0.168 along c (towards a neighbouring Sc) and η = 0, so ⁶³Cu has C_Q = 0.893 MHz and its NQR line at 0.447 MHz. A coarser mesh of k-points changes it by 24%.", "By Löwdin's projections, Cu2's d orbitals hold 9.69 electrons, and dxy + dx²−y² − (dxz + dyz)/2 − dz² is 0.00, with z along the axis of Vzz; Cu3's d orbitals hold 9.69 electrons, and dxy + dx²−y² − (dxz + dyz)/2 − dz² is 0.00, with z along the axis of Vzz. These counts move charge from anions to cations, so they compare only between sites with like neighbours, and to about 0.03 electron. A positive imbalance makes Vzz more positive, but uneven p orbitals, which aren't counted, often outweigh it.", "Vzz at other sites: Sc1 +0.60, Sc2 +0.18, Sc3 −0.87, Rh −0.21. Vzz at Rh is unsure, since it changes much with the k-points.", "At another element's site that isn't called unsure, a coarser mesh of k-points may change the gradient by up to a quarter, or by 0.04 × 10²¹ V/m² where it is small."]}, "run_times": {"this_property": ["r²SCAN single point with electric field gradients (12 atoms, 1,125 k-points): 21 s on 16 vCPUs (AMD EPYC).", "r²SCAN single point with electric field gradients (12 atoms, 605 k-points): 36 s on 4 vCPUs (AMD EPYC).", "r²SCAN single point (12 atoms, 605 k-points): 48 s on 4 vCPUs (AMD EPYC).", "Together these used 11 vCPU-minutes."]}}